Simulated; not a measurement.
{"series": "MoOCl3*, on the clean faces of conductors", "what_changes": "the face", "about": "These values are gathered from the members' own records, and the series may have further members that aren't given here. A pair of members is compared in the methods that have both. The methods disagree on it if two put it in opposite orders, each by more than any stated margin, and it's otherwise too close to tell if one is within that margin. Signs are counted likewise. A percentage is null where the mean size is within the margin. Agreement between methods doesn't show that they're right.", "quantities": [{"quantity": "the energy of MoOCl3(g) → MoOCl3*, in eV", "methods_and_checks": ["Plane-wave PAW DFT. rev-vdW-DF2 made the structures and vibrations, from starts that learned potentials proposed, and r²SCAN+rVV10, optB88-vdW and RPBE are single points on those structures. optB88-vdW is close kin to rev-vdW-DF2, so their agreement shows little, and RPBE has no dispersion, so it binds large fragments too weakly. A star marks what is adsorbed. Each fragment is alone in its cell on a clean face, where a film that grows is crowded and rough. Energies are electronic, with no zero-point energy unless they say so. Against 9 binding energies of H, O and small molecules on Ru, Rh and Ir, derived from measurements, the mean absolute error was 0.33 eV (29% of the mean size) in rev-vdW-DF2, 0.49 (43%) in r²SCAN+rVV10, 0.33 (29%) in optB88-vdW and 0.29 (25%) in RPBE. In rev-vdW-DF2, all of them were too strong. RPBE's error is mostly that of NH₃ and two alkanes, which it binds too weakly or not at all. In rev-vdW-DF2, 7 differences between them of over 0.2 eV (0.61 on average) were 25% off, and 100% had the right sign. So rev-vdW-DF2 missed our pass mark (0.2 eV and 25%, with differences under 50% off and 85% right in sign). Trends between faces are barely tested. No measured case had a halogen, a precursor or a large ligand, or was on Mo or a compound. In all 26 whole reactions that were checked against tabulated enthalpies (of metal halides, carbonyls and RuO₄), all four methods put the way from the gaseous precursor to the film too far uphill, by a mean 1.6 to 1.9 eV a molecule (47% to 57% of the mean size). Their spread doesn't show this error, and how it's shared among the steps is unknown."], "members": [{"member": "Mo(110)", "note": "In DFT 1 of its 5 starts didn't stay whole, and the lowest of those became MoOCl2* + Cl*, so this minimum may be a high and short-lived one, whose energy is no guide to how strongly the face binds it.", "rev-vdW-DF2": -5.36, "r²SCAN+rVV10": -5.81, "optB88-vdW": -5.28, "RPBE": -3.18}, {"member": "Mo(321)", "note": "In DFT 2 of its 5 starts didn't stay whole, and the lowest of those became MoOCl2* + Cl*, so this minimum may be a high and short-lived one, whose energy is no guide to how strongly the face binds it.", "rev-vdW-DF2": -6.45, "r²SCAN+rVV10": -6.96, "optB88-vdW": -6.35, "RPBE": -4.37}, {"member": "Mo₃Si(110)", "rev-vdW-DF2": -3.24, "r²SCAN+rVV10": -3.25, "optB88-vdW": -3.18, "RPBE": -1.2}, {"member": "Mo₅Si₃(110)", "note": "It is 0.71 eV higher in rev-vdW-DF2 in the lowest pose found with no bond past the usual limit.", "rev-vdW-DF2": -3.43, "r²SCAN+rVV10": -3.58, "optB88-vdW": -3.34, "RPBE": -1.63}, {"member": "hexagonal MoSi₂(10-11)", "note": "In DFT 2 of its 5 starts didn't stay whole, and the lowest of those became MoOCl2* + Cl*, so this minimum may be a high and short-lived one, whose energy is no guide to how strongly the face binds it.", "rev-vdW-DF2": -3.15, "r²SCAN+rVV10": -3.26, "optB88-vdW": -3.17, "RPBE": -1.33}, {"member": "tetragonal MoSi₂(110)", "rev-vdW-DF2": -4.63, "r²SCAN+rVV10": -4.69, "optB88-vdW": -4.57, "RPBE": -2.73}, {"member": "tetragonal MoSi₂(112)", "note": "In DFT 1 of its 4 starts didn't stay whole, and the lowest of those became MoOCl2* + Cl*, so this minimum may be a high and short-lived one, whose energy is no guide to how strongly the face binds it.", "rev-vdW-DF2": -3.14, "r²SCAN+rVV10": -3.37, "optB88-vdW": -3.08, "RPBE": -1.42}, {"member": "β-Mo₂N(001)", "rev-vdW-DF2": -5.67, "r²SCAN+rVV10": -6.09, "optB88-vdW": -5.65, "RPBE": -3.68}], "agreement": {"margin": 0.05, "all methods but RPBE": {"on_each_member's_sign": {"agree": 8, "disagree": 0}, "on_each_pair's_order": {"agree": 25, "disagree": 2, "too_close_to_tell": 1}}, "all methods": {"on_each_member's_sign": {"agree": 8, "disagree": 0}, "on_each_pair's_order": {"agree": 25, "disagree": 3}}, "r²SCAN+rVV10 against rev-vdW-DF2": {"on_each_member's_sign": {"agree": 8, "disagree": 0}, "on_each_pair's_order": {"agree": 25, "disagree": 1, "too_close_to_tell": 2}, "mean_difference": -0.242, "mean_absolute_difference_as_percent_of_the_mean_size": 5.5, "mean_absolute_difference_in_changes_between_members_as_percent_of_their_mean_size": 14.9}, "optB88-vdW against rev-vdW-DF2": {"on_each_member's_sign": {"agree": 8, "disagree": 0}, "on_each_pair's_order": {"agree": 26, "disagree": 0, "too_close_to_tell": 2}, "mean_difference": 0.0563, "mean_absolute_difference_as_percent_of_the_mean_size": 1.4, "mean_absolute_difference_in_changes_between_members_as_percent_of_their_mean_size": 2.9}, "RPBE against rev-vdW-DF2": {"on_each_member's_sign": {"agree": 8, "disagree": 0}, "on_each_pair's_order": {"agree": 25, "disagree": 2, "too_close_to_tell": 1}, "mean_difference": 1.94, "mean_absolute_difference_as_percent_of_the_mean_size": 44.3, "mean_absolute_difference_in_changes_between_members_as_percent_of_their_mean_size": 12.4}}}]}